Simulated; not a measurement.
{"series": "SiBr4*, on the clean faces of conductors", "what_changes": "the face", "about": "These values are gathered from the members' own records, and the series may have further members that aren't given here. A pair of members is compared in the methods that have both. The methods disagree on it if two put it in opposite orders, each by more than any stated margin, and it's otherwise too close to tell if one is within that margin. Signs are counted likewise. A percentage is null where the mean size is within the margin. Agreement between methods doesn't show that they're right.", "quantities": [{"quantity": "the energy of SiBr4(g) → SiBr4*, in eV", "methods_and_checks": ["Plane-wave PAW DFT. rev-vdW-DF2 made the structures and vibrations, from starts that learned potentials proposed, and r²SCAN+rVV10, optB88-vdW and RPBE are single points on those structures. optB88-vdW is close kin to rev-vdW-DF2, so their agreement shows little, and RPBE has no dispersion, so it binds large fragments too weakly. A star marks what is adsorbed. Each fragment is alone in its cell on a clean face, where a film that grows is crowded and rough. Energies are electronic, with no zero-point energy unless they say so. Against 9 binding energies of H, O and small molecules on Ru, Rh and Ir, derived from measurements, the mean absolute error was 0.33 eV (29% of the mean size) in rev-vdW-DF2, 0.49 (43%) in r²SCAN+rVV10, 0.33 (29%) in optB88-vdW and 0.29 (25%) in RPBE. In rev-vdW-DF2, all of them were too strong. RPBE's error is mostly that of NH₃ and two alkanes, which it binds too weakly or not at all. In rev-vdW-DF2, 7 differences between them of over 0.2 eV (0.61 on average) were 25% off, and 100% had the right sign. So rev-vdW-DF2 missed our pass mark (0.2 eV and 25%, with differences under 50% off and 85% right in sign). Trends between faces are barely tested. No measured case had a halogen, a precursor or a large ligand, or was on Mo or a compound."], "members": [{"member": "C49-TiSi₂(021)", "rev-vdW-DF2": -0.45, "r²SCAN+rVV10": -0.44, "optB88-vdW": -0.56, "RPBE": 0.22}, {"member": "C54-TiSi₂(111)", "rev-vdW-DF2": -0.48, "r²SCAN+rVV10": -0.48, "optB88-vdW": -0.6, "RPBE": 0.26}, {"member": "C54-TiSi₂(131)", "note": "It has a pose 1.55 eV lower in rev-vdW-DF2 that counts as broken, though its Si–Br distance is only 2.91 Å, so its energy depends on where a bond is taken to end. In DFT 3 of its 5 starts didn't stay whole, and the lowest of those became SiBr3* + Br*, so this minimum may be a high and short-lived one, whose energy is no guide to how strongly the face binds it.", "rev-vdW-DF2": -0.97, "r²SCAN+rVV10": -0.83, "optB88-vdW": -1.05, "RPBE": 0.16}, {"member": "HfSi(210)", "rev-vdW-DF2": -0.91, "r²SCAN+rVV10": -0.89, "optB88-vdW": -1.0, "RPBE": 0.11}, {"member": "Mo₃Si(110)", "rev-vdW-DF2": -0.65, "r²SCAN+rVV10": -0.67, "optB88-vdW": -0.73, "RPBE": 0.42}, {"member": "Mo₅Si₃(110)", "rev-vdW-DF2": -0.5, "r²SCAN+rVV10": -0.53, "optB88-vdW": -0.63, "RPBE": 0.28}, {"member": "NbSi₂(10-12)", "rev-vdW-DF2": -0.51, "r²SCAN+rVV10": -0.51, "optB88-vdW": -0.63, "RPBE": 0.27}, {"member": "TaSi₂(10-12)", "rev-vdW-DF2": -0.52, "r²SCAN+rVV10": -0.53, "optB88-vdW": -0.64, "RPBE": 0.27}, {"member": "TiSi(210)", "rev-vdW-DF2": -0.78, "r²SCAN+rVV10": -0.76, "optB88-vdW": -0.88, "RPBE": 0.19}, {"member": "ZrSi₂(021)", "rev-vdW-DF2": -0.49, "r²SCAN+rVV10": -0.5, "optB88-vdW": -0.61, "RPBE": 0.37}, {"member": "hexagonal MoSi₂(10-11)", "rev-vdW-DF2": -0.53, "r²SCAN+rVV10": -0.55, "optB88-vdW": -0.66, "RPBE": 0.27}, {"member": "tetragonal MoSi₂(110)", "rev-vdW-DF2": -2.52, "r²SCAN+rVV10": -2.35, "optB88-vdW": -2.55, "RPBE": -0.96}, {"member": "tetragonal MoSi₂(112)", "rev-vdW-DF2": -0.54, "r²SCAN+rVV10": -0.56, "optB88-vdW": -0.65, "RPBE": 0.26}, {"member": "tetragonal WSi₂(112)", "rev-vdW-DF2": -0.53, "r²SCAN+rVV10": -0.54, "optB88-vdW": -0.65, "RPBE": 0.27}], "agreement": {"margin": 0.05, "all methods but RPBE": {"on_each_member's_sign": {"agree": 14, "disagree": 0}, "on_each_pair's_order": {"agree": 59, "disagree": 1, "too_close_to_tell": 31}}, "all methods": {"on_each_member's_sign": {"agree": 1, "disagree": 13}, "on_each_pair's_order": {"agree": 43, "disagree": 11, "too_close_to_tell": 37}}, "r²SCAN+rVV10 against rev-vdW-DF2": {"on_each_member's_sign": {"agree": 14, "disagree": 0}, "on_each_pair's_order": {"agree": 60, "disagree": 1, "too_close_to_tell": 30}, "mean_difference": 0.0171, "mean_absolute_difference_as_percent_of_the_mean_size": 4.6, "mean_absolute_difference_in_changes_between_members_as_percent_of_their_mean_size": 13.2}, "optB88-vdW against rev-vdW-DF2": {"on_each_member's_sign": {"agree": 14, "disagree": 0}, "on_each_pair's_order": {"agree": 59, "disagree": 0, "too_close_to_tell": 32}, "mean_difference": -0.104, "mean_absolute_difference_as_percent_of_the_mean_size": 14.1, "mean_absolute_difference_in_changes_between_members_as_percent_of_their_mean_size": 6.6}, "RPBE against rev-vdW-DF2": {"on_each_member's_sign": {"agree": 1, "disagree": 13}, "on_each_pair's_order": {"agree": 43, "disagree": 8, "too_close_to_tell": 40}, "mean_difference": 0.912, "mean_absolute_difference_as_percent_of_the_mean_size": 123.0, "mean_absolute_difference_in_changes_between_members_as_percent_of_their_mean_size": 54.7}}}]}